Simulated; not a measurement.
{"formula": "Sc8Si3Te4S", "space_group": "R-3m", "property": "optical response and colour of a metal", "method": {"name": "r²SCAN", "program": "dft", "known_error": "In our tests on 21 metals, its reflectance near 633 nm missed the measured one by 4 percentage points in the median, but by 19 to 28 in copper, TiN and AuAl₂, and in an earlier test by 38 in VN."}, "notes": ["The spectrum is that of independent particles, without local fields or spin–orbit coupling. The free electrons' damping isn't calculated, but taken as 0.1 eV. The transitions between bands are smeared by 0.1 eV, and their lifetimes, which would smooth peaks and dips, are left out.", "A reflectance is a flat surface's at normal incidence, and the colour is that of its mirror reflection in daylight. They and ε are means over polarisations. The film is free-standing and has that mean ε, and the sunlight is AM1.5G. The sphere is far smaller than the wavelength, and a value for a range is a mean over photon energy.", "The lowest plasmon is taken as the first energy at which ε₁ rises through zero with an ε₂ under 2, or under 5 if that zero is sharp. The strongest peak of energy loss can lie far higher. Over 8 eV ε₁ often grazes zero, so the plasmon can be many eV wide, and another zero could have counted. Its energy hasn't been tested against measurement."], "structure": {"cell": {"a": 7.929, "c": 19.992}, "sites": [["Sc", "6c", 0, 0, 0.2391], ["Sc", "18h", 0.1647, 0.8353, 0.0957], ["Si", "9d", 0.5, 0, 0.5], ["Te", "3a", 0, 0, 0], ["Te", "9e", 0.5, 0, 0], ["S", "3b", 0, 0, 0.5]], "relaxed_in": "r²SCAN", "starting_structure": "a calculated one from the Alexandria database"}, "values": {"unscreened_plasma_energy_of_free_electrons_eV": 3.09, "least_unscreened_plasma_energy_over_polarisations_eV": 2.45, "polarisation_of_plasmon_and_onset": "across c", "lowest_plasmon_eV": 16.62, "interband_onset_eV": null, "reflectance_percent": {"450 nm": 38, "550 nm": 36, "633 nm": 43, "650 nm": 44}, "permittivity_at_633_nm": {"ε1": 3.9, "ε2": 14}, "interband_ε2": {"0.5 eV": 2.8, "0.75 eV": 4.2, "1 eV": 8.5, "1.25 eV": 12, "1.5 eV": 14, "2 eV": 13, "3 eV": 9.7, "5 eV": 7.4}, "colour_CIELAB": {"L*": 68, "a*": 6, "b*": 1, "C*": 6}, "sunlight_absorbed_by_an_opaque_piece_percent": 59, "daylight_through_a_10_nm_film_percent": 39, "width_of_hyperbolic_range_eV": 0.02, "absorption_of_a_small_sphere_in_water_um2_per_um3": {"400 to 700 nm": 15, "700 to 1350 nm": 5.5}, "mean_interband_ε2_from_800_to_2500_nm": 8.4}, "ground_state": {"method": "r²SCAN", "program": "dft", "energy_above_hull_meV_per_atom": 18, "magnetic_order": "none"}, "notes_on_the_results": {"notes": ["The free electrons' plasma energy is 3.09 eV (3.4 across c and 2.4 along c). The plasmon is given for light polarised across c, where the crystal conducts best. That polarisation's ε₁ first rises through zero at 0.78 eV, but with an ε₂ of 8.1 that is too damped to count as a plasmon. The lowest zero that is sharp, or has little loss, is the plasmon at 16.62 eV. By axis, the lowest plasmons are: none under 8 eV (a zero at 0.78 eV is too damped) across c and 0.58 eV along c.", "Up to 8 eV, the mean ε₂ of the transitions between bands has local peaks of 16 at 1.7 eV and 11 at 4.2 eV. For light polarised across c, the ε₂ of the transitions between bands is already over 1 at 0.3 eV, the lowest energy that is looked at, so no onset is given. A clear window, in which it stays under 1 just above the plasmon, is looked for only where the plasmon lies under 5 eV.", "At 633 nm, depending on the polarisation, it reflects 43% across c and 45% along c, a contrast of 2 points.", "The absorption of a small sphere of it in water has no strong, clear peak between 0.5 and 5 eV, but rises to 60 μm² per μm³ by 5 eV. The sphere's plasmon needs ε₁ near −3.5 and a small ε₂.", "From 4.50 eV to 5.25 eV, ε₁ is negative for one polarisation and positive for another, and that is the widest of several such stretches. But to count as hyperbolic it has to be larger in size than ε₂ in both, and no such range is 0.05 eV wide. Within that stretch it comes nearest at 5.10 eV, where ε is −0.50 + 7.1i across c and 0.48 + 6.9i along c."]}, "run_times": {"this_property": ["r²SCAN single point with independent-particle optics (16 atoms, 6×6×6 k-mesh, 229 bands, k·p interpolation between the k-points): 2.7 min on 4 vCPUs (AMD EPYC)."]}}